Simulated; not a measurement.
{"material": "amorphous As₁₆Se₇₈Te₆", "family": "selector and phase-change alloys", "design": {"base": "Se", "second": "As", "second_percent": 16, "third": "Te", "third_percent": 6, "fourth": null, "fourth_percent": 0}, "nominal_atomic_percent": {"As": 16.0, "Se": 78.0, "Te": 6.0}, "method": "One cell of this glass, which learned potentials quenched from the melt and DFT then relaxed. One cell's values scatter about the glass's. The melts were cooled under a load, which was chosen to bring six trial glasses near their measured densities. So fast a quench leaves more disorder than a real glass has, and the composition may really crystallise or unmix. The cells were relaxed in r²SCAN+rVV10 at one k-point, without spin, first by VASP and then more tightly by our DFT code, which moved this cell's atoms by up to 1.34 Å. The density, the neighbours, the spectrum and HSE06's levels are our DFT code's, of the cells as it left them. The moduli, the formation energy and any dielectric constant are VASP's, of the cells as VASP had left them. A cell counts as relaxed if no force is over 0.15 eV/Å. A learned potential proposes how the ions follow a strain or a field, and directions in which it slides are pinned. That can leave one cell's modulus a fifth too high. The moduli are Voigt's averages, an upper bound. Neighbours are counted within 0.4 Å of the sum of their covalent radii but not across four-membered rings, and their means are over the atoms. The mean bond length averages each kind of bond's median. The formation energy is from the elements' crystals and molecules, whose runs had their own cutoff and k-meshes, with no correction. The electrons' responses are plain r²SCAN's. The spectrum is our DFT code's, of independent electrons on a 2×2×2 mesh, with the empty bands raised by HSE06's shift. Tauc's line is fitted where α is 100,000 to 400,000 per cm. The index is at 1550 nm, from that spectrum alone. The index leaves out the defects' absorption, below the Tauc gap or under 0.25 eV in r²SCAN. From that cut up to the foot of the range of Tauc's fit, or to 0.2 eV above the cut if that is higher, ε₂ is capped by a curve of Tauc's form, (1 − cut/E)², which is scaled to meet the spectrum there, so that ε₂ falls to zero with no step. That shape is a choice. The cut, and the share of ε₂ that the cap keeps, are the whole glass's. A nearly gapless cell's index can be a fifth from the others'. In plain r²SCAN this cell's gap is 1.06 eV at Γ, but 1.00 eV on the spectrum's mesh, so a gap at Γ overstates its band gap.", "check_against_measurements": {"summary": "Against measurements on chalcogenide films and glasses, this method's mean error, and its root-mean-square error in a change, were: density 3% low and 4% (32 cases, and 1 with no value); Young's modulus 14% low and 20% (32 cases); index 7% high and 11% (18 cases); dielectric constant κ 4% high and 24% (8 cases, and 2 with no value); Tauc gap 22% low and 29% (27 cases). Over amorphous materials of all sorts, they were 1% high and 2% for 50 bond lengths, and 1% high and 13% for 53 coordination numbers. Between like materials the Tauc gap did no better than predicting no change. There were too few cases to judge dielectric constant κ. No formation energy or thermal conductivity was compared. The check didn't have the cap on the spectrum, or our DFT code's relaxation, spectra and levels, so the errors with those are untested.", "properties": {"density": {"bar": "met", "least_change_taken_as_resolved": "10%"}, "Young's modulus": {"bar": "missed, with an error in a change of 20%, against a bar of 13% and 44% for predicting no change", "least_change_taken_as_resolved": "22%"}, "refractive index": {"bar": "missed, with an error in a change of 11%, against a bar of 3.5% and 22% for predicting no change", "least_change_taken_as_resolved": "13%"}, "mean bond length": {"bar": "missed, with an error in a change of 2.7% among films, against a bar of 2% and 22% for predicting no change", "least_change_taken_as_resolved": "4%"}, "mean coordination number": {"bar": "missed, with an error in a change of 13% (15% among films), against a bar of 10% and 69% for predicting no change", "least_change_taken_as_resolved": "17%"}}, "failed": {"Tauc gap, between like materials": "an error in a change of 29%, against a bar of 9% and 24% for predicting no change"}}, "atoms_in_the_cell": {"As": 16, "Se": 78, "Te": 6}, "density_g_per_cm3": 4.381, "youngs_modulus_gpa": null, "mean_coordination": 2.16, "mean_bond_length_angstrom": 2.414, "formation_energy_ev_per_atom": 0.054, "refractive_index": 2.854, "tauc_gap_ev": null, "bulk_modulus_gpa": null, "shear_modulus_gpa": null, "hse06_gap_between_levels_at_gamma_ev": 1.53, "failures": ["It gave no response to a field. As VASP had left it, its gap in r²SCAN is under 0.25 eV, which is too narrow for a finite field."], "structure_from_the_learned_potential": {"cubic_cell_side_angstrom": 14.467, "positions_angstrom": {"As": [[4.928, 2.195, 11.855], [3.741, 8.803, 13.399], [2.851, 6.716, 10.562], [13.604, 11.268, 5.386], [8.727, 1.309, 4.683], [3.617, 12.583, 7.971], [1.71, 6.958, 4.982], [10.709, 8.515, 2.828], [11.438, 1.72, 2.27], [6.241, 14.314, 6.642], [14.297, 4.426, 12.116], [0.13, 8.319, 12.111], [13.64, 8.955, 4.466], [11.285, 1.496, 9.473], [0.78, 0.067, 8.089], [10.317, 6.154, 9.691]], "Se": [[7.223, 0.901, 14.126], [0.388, 0.799, 0.821], [12.469, 12.994, 14.287], [3.316, 11.087, 5.06], [1.257, 8.633, 3.293], [13.402, 0.044, 6.55], [8.024, 10.132, 8.347], [11.679, 9.319, 13.725], [5.409, 0.03, 4.374], [13.096, 2.943, 8.898], [1.357, 8.532, 10.034], [7.68, 5.204, 6.239], [7.92, 6.166, 9.414], [11.53, 10.693, 6.533], [1.705, 7.13, 13.403], [6.076, 10.496, 7.126], [12.577, 8.535, 1.281], [1.803, 3.525, 13.219], [2.248, 0.668, 6.339], [9.937, 3.626, 2.071], [11.108, 1.255, 4.596], [7.021, 5.006, 4.015], [11.442, 4.65, 5.375], [0.25, 10.531, 13.103], [4.766, 7.938, 11.373], [14.383, 0.659, 3.072], [4.468, 13.425, 10.121], [10.33, 5.826, 12.118], [12.039, 14.21, 12.342], [3.279, 4.425, 7.891], [11.537, 14.095, 7.883], [6.322, 9.097, 3.632], [10.412, 10.825, 3.604], [1.178, 11.702, 1.976], [1.291, 12.146, 8.329], [11.698, 4.87, 3.016], [3.809, 1.489, 0.909], [6.379, 11.917, 12.717], [4.296, 10.375, 8.692], [5.047, 2.913, 2.303], [5.302, 4.277, 10.679], [8.62, 7.385, 6.245], [3.856, 1.227, 9.892], [3.301, 11.427, 1.091], [6.632, 4.07, 14.312], [1.003, 3.136, 0.903], [0.146, 2.548, 10.652], [10.761, 11.35, 14.375], [4.791, 5.842, 4.158], [0.541, 5.362, 3.66], [4.248, 2.088, 4.394], [1.021, 4.365, 7.173], [5.312, 14.196, 0.359], [9.877, 3.026, 8.279], [3.745, 6.685, 8.233], [8.866, 8.997, 1.369], [4.454, 7.35, 0.735], [10.124, 14.392, 1.421], [7.788, 2.13, 8.98], [8.457, 6.678, 1.041], [0.017, 7.895, 6.45], [12.411, 12.025, 3.406], [8.521, 11.747, 11.696], [6.033, 10.023, 14.033], [7.01, 0.969, 11.781], [8.514, 13.847, 6.129], [8.083, 0.234, 2.603], [1.142, 13.947, 11.921], [7.51, 4.852, 11.416], [5.207, 7.859, 5.258], [12.287, 11.06, 8.756], [8.318, 12.223, 9.435], [10.299, 8.506, 10.212], [12.574, 8.923, 9.636], [12.718, 3.664, 13.793], [10.83, 3.531, 12.416], [0.991, 3.438, 5.038], [13.616, 13.356, 10.827]], "Te": [[11.218, 6.978, 6.321], [6.221, 2.466, 7.016], [6.511, 6.526, 13.819], [2.334, 11.683, 12.176], [4.954, 11.311, 3.248], [1.702, 13.37, 4.068]]}}, "structure_relaxed_by_dft": {"cubic_cell_side_angstrom": 14.548, "positions_angstrom": {"As": [[4.896, 2.022, 12.046], [3.92, 8.449, 13.594], [3.107, 6.386, 10.614], [13.274, 10.987, 5.324], [9.228, 1.732, 4.905], [3.517, 12.733, 7.867], [1.794, 7.742, 4.231], [10.951, 9.097, 2.068], [11.704, 2.171, 2.167], [6.982, 14.316, 6.932], [14.122, 4.326, 12.076], [14.359, 7.691, 11.898], [13.151, 8.653, 4.456], [11.445, 2.046, 9.755], [0.547, 14.512, 8.232], [10.345, 6.109, 10.387]], "Se": [[7.17, 0.431, 14.184], [0.893, 14.231, 0.923], [12.485, 13.621, 14.361], [2.818, 10.833, 5.112], [0.356, 8.955, 2.713], [12.947, 14.297, 7.144], [7.982, 10.225, 8.282], [11.119, 10.52, 13.05], [5.511, 14.224, 4.983], [13.411, 3.094, 8.889], [1.18, 7.719, 9.932], [7.847, 5.439, 6.404], [7.993, 6.296, 9.892], [11.209, 10.827, 6.587], [1.324, 6.829, 13.607], [6.102, 10.731, 6.986], [12.43, 9.791, 0.278], [1.661, 4.274, 13.433], [1.837, 0.732, 6.351], [10.3, 4.169, 2.191], [11.597, 1.593, 4.488], [7.031, 4.925, 4.279], [11.859, 4.81, 5.444], [0.504, 9.703, 13.064], [4.809, 7.912, 11.394], [0.311, 0.828, 2.9], [4.416, 13.462, 10.022], [10.244, 5.973, 12.841], [13.239, 0.406, 12.551], [3.293, 4.326, 7.729], [11.651, 14.249, 9.081], [6.062, 9.388, 3.264], [10.283, 11.211, 3.06], [0.831, 11.923, 1.733], [1.215, 12.184, 8.297], [12.151, 5.273, 3.116], [3.928, 1.448, 1.19], [5.838, 11.574, 12.769], [4.315, 10.544, 8.528], [5.211, 2.671, 2.723], [5.427, 3.915, 10.617], [8.953, 7.503, 6.077], [3.459, 1.086, 10.296], [2.917, 11.1, 1.094], [7.017, 3.738, 0.1], [1.038, 3.092, 0.772], [0.306, 2.529, 10.66], [10.444, 12.74, 13.606], [4.871, 5.986, 4.351], [0.898, 5.79, 3.143], [4.464, 1.776, 4.81], [1.201, 4.415, 6.685], [5.249, 14.092, 0.637], [10.193, 3.064, 8.002], [3.99, 6.499, 8.351], [8.915, 8.965, 0.846], [4.488, 6.596, 0.484], [10.144, 0.479, 1.486], [8.237, 2.336, 9.179], [8.151, 7.121, 2.169], [0.236, 7.981, 6.108], [12.354, 12.216, 3.46], [8.014, 11.043, 11.875], [5.82, 9.841, 14.328], [6.73, 0.47, 11.854], [9.176, 14.136, 5.976], [8.306, 1.311, 2.688], [1.479, 13.053, 12.428], [7.339, 4.823, 11.718], [5.484, 8.097, 5.132], [12.175, 11.076, 8.706], [8.256, 12.031, 9.803], [10.369, 8.497, 10.247], [12.609, 8.926, 9.521], [12.864, 3.484, 13.949], [10.738, 3.679, 12.862], [1.639, 3.922, 4.426], [14.036, 13.32, 11.078]], "Te": [[11.414, 6.961, 6.691], [6.508, 2.308, 7.333], [6.997, 6.183, 14.489], [2.376, 10.847, 11.689], [4.351, 11.441, 3.322], [1.563, 13.584, 4.407]]}}, "structure_as_vasp_had_left_it": {"cubic_cell_side_angstrom": 14.545, "positions_angstrom": {"As": [[4.719, 2.395, 11.985], [3.619, 8.692, 13.455], [3.022, 6.641, 10.404], [13.501, 11.189, 5.169], [8.875, 1.241, 4.661], [3.704, 12.845, 7.836], [1.761, 7.14, 4.749], [10.67, 8.698, 2.541], [11.443, 1.72, 2.115], [6.774, 14.269, 6.946], [14.224, 4.512, 12.541], [0.031, 8.11, 11.827], [13.529, 8.873, 4.256], [11.551, 1.943, 9.814], [0.821, 0.217, 8.113], [10.357, 6.298, 10.137]], "Se": [[6.848, 0.754, 14.333], [0.637, 0.244, 1.069], [12.679, 13.025, 14.314], [3.47, 11.009, 4.868], [1.134, 8.805, 3.118], [13.259, 0.003, 6.966], [8.099, 10.365, 8.402], [11.749, 9.441, 13.531], [5.647, 14.386, 4.776], [13.464, 3.21, 9.136], [1.385, 8.348, 9.825], [7.7, 5.375, 6.509], [7.98, 6.346, 9.636], [11.476, 10.844, 6.468], [1.604, 7.128, 13.329], [6.228, 10.67, 6.993], [12.632, 8.91, 1.083], [1.529, 3.762, 13.958], [2.175, 0.786, 6.258], [9.914, 3.619, 2.041], [11.254, 1.255, 4.454], [7.224, 4.975, 4.265], [11.412, 4.644, 5.304], [0.154, 10.359, 12.691], [4.765, 7.986, 11.413], [14.405, 0.326, 3.267], [4.618, 13.776, 9.928], [10.139, 6.094, 12.564], [12.89, 0.072, 12.63], [3.477, 4.484, 7.679], [11.969, 14.241, 8.887], [6.524, 9.224, 3.484], [10.25, 10.965, 3.367], [1.056, 11.947, 1.904], [1.419, 12.377, 8.345], [11.641, 4.93, 2.927], [3.708, 1.769, 1.404], [5.681, 11.976, 12.764], [4.43, 10.634, 8.519], [5.337, 2.874, 2.677], [5.389, 4.173, 10.476], [8.733, 7.494, 6.321], [3.422, 1.256, 10.168], [2.983, 11.142, 0.952], [6.398, 3.976, 14.386], [0.432, 2.769, 1.204], [0.293, 2.775, 10.998], [10.847, 11.598, 13.77], [5.028, 5.927, 4.013], [0.798, 5.478, 3.33], [4.67, 1.988, 4.801], [1.234, 4.404, 6.887], [4.866, 14.38, 0.629], [10.181, 2.993, 8.176], [4.014, 6.721, 8.166], [8.855, 8.974, 1.0], [4.309, 7.281, 0.775], [10.129, 14.429, 1.323], [8.255, 2.096, 9.295], [8.278, 6.682, 1.266], [14.464, 7.826, 6.218], [12.277, 12.15, 3.306], [7.916, 11.665, 11.876], [5.734, 10.126, 14.161], [6.558, 0.843, 11.973], [9.036, 13.969, 6.221], [8.158, 0.062, 2.628], [1.742, 13.505, 12.478], [7.408, 4.937, 11.524], [5.337, 8.01, 5.056], [12.481, 11.055, 8.587], [8.236, 12.354, 9.692], [10.457, 8.695, 10.229], [12.678, 8.875, 9.379], [12.516, 3.581, 14.007], [10.622, 3.79, 12.623], [1.245, 3.554, 4.718], [14.361, 13.668, 11.058]], "Te": [[11.269, 6.888, 6.422], [6.532, 2.299, 7.435], [6.444, 6.433, 14.033], [2.41, 11.156, 11.755], [4.892, 11.269, 2.916], [1.856, 13.46, 4.309]]}}, "notes_on_the_results": {"why_null": "Values of tauc_gap_ev that aren't known to be sound are left out. Values of youngs_modulus_gpa, bulk_modulus_gpa and shear_modulus_gpa that aren't known to be sound are left out."}, "run_times": ["melt and quench on a learned NEP in LAMMPS, and an anneal on PET-MAD-S 1.6, 6 runs (100 atoms): 822 to 1,142 s each on 4 vCPUs (AMD EPYC, Intel Xeon).", "r²SCAN+rVV10 relaxation in our DFT code, 5 runs (100 atoms): 104 to 261 s each on 8 vCPUs (AMD EPYC).", "r²SCAN optical spectrum and HSE06 levels in our DFT code, 5 runs (100 atoms): 134 to 209 s each on 16 vCPUs (AMD EPYC, Intel Xeon)."]}